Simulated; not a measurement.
{"formula": "Eu4PdPt3", "space_group": "Pmm2", "property": "orbital make-up of the electronic states", "method": {"name": "r²SCAN, with Löwdin's projections of the states", "program": "our DFT code", "known_error": "In our tests on 61 crystals, our DFT code and VASP agreed within 0.05 eV on a centre and 1 point on a share nine times in ten, but another choice of orbitals often changes a share by 10 to 60% of itself, and typically moves a centre by 0.1 eV, or by 0.3 for an early metal's d and 0.7 for a metal's p."}, "notes": ["Our DFT code projects the states on free atoms' orbitals, made orthogonal by Löwdin's method, and our own script averages over energy, so counts and shares are approximate.", "A shell's centre is the mean energy of the middle 80% of its filled states, over all its element's atoms, and its marks are the means around their 10% and 90% points. Its count includes its share of the bonds, so a formally empty shell has one too.", "Energies are from the Fermi level, and states are counted down to −12 eV, or −17 for Eu 5d. A shell may have gaps between its marks, so its centre is a mean and needn't be a level. Weight in a distant band can pull a mark far out, and the centre too.", "Densities of states are of both spins, and are converged to about 5%, except beside narrow peaks and in dips. Those at the Fermi level are averaged over about 0.1 eV, so beside a steep edge they take in its tail.", "The rest of the states lies in shells that aren't named, such as most elements' outer s, or in no orbital, as between the atoms. Most metals' empty p shells aren't projected on, so their neighbours' counts and shares take in part of that weight.", "The d shell of Eu is wide enough to take in part of the neighbours' states, so its weight in the filled states and at the Fermi level can be too high.", "These states are calculated without spin–orbit coupling, which would split Eu 4f and Pt 5d.", "The remaining notes are on the crystal's structure and ground state.", "r²SCAN puts Eu's filled 4f levels too high, which narrows the gap of a compound of divalent Eu or closes it, and its volume can be 5% too small. It also binds trivalent Eu too weakly, by about 0.6 eV for each Eu atom beyond its usual error, in our test against measurement.", "r²SCAN can choose the wrong magnetic order in a metal."], "caution": "Some of these results are doubtful; see the notes after them.", "values": {"filled_shells": {"Eu 5d": {"electrons_per_atom": 1.5, "centre_eV": -2.53, "lower_mark_eV": -4.3, "upper_mark_eV": -0.6}, "Eu 4f": {"electrons_per_atom": 6.8, "centre_eV": -0.28, "lower_mark_eV": -0.5, "upper_mark_eV": -0.1}, "Pd 4d": {"electrons_per_atom": 9.3, "centre_eV": -2.77, "lower_mark_eV": -3.8, "upper_mark_eV": -1.8}, "Pt 5d": {"electrons_per_atom": 9.1, "centre_eV": -2.84, "lower_mark_eV": -3.9, "upper_mark_eV": -1.7}}, "states_at_the_fermi_level_per_eV_per_atom": 1.21, "mean_states_per_eV_per_atom_in_ranges_from_the_fermi_level": {"−1.5 to 0 eV": 2.6, "−0.3 to 0 eV": 6.8, "0 to 0.3 eV": 0.5, "0 to 1.5 eV": 0.58}, "shares_at_the_fermi_level_percent": {"Eu 4f": 86, "Eu 5d": 5, "Pt 5d": 4, "Pd 4d": 1, "the rest": 3}, "states_at_the_fermi_level_per_eV_per_atom_of_its_element": {"Eu 5d": 0.13, "Eu 4f": 2.08, "Pd 4d": 0.1, "Pt 5d": 0.14}}, "structure": {"cell": {"a": 4.019, "b": 4.407, "c": 10.999}, "sites": [["Eu", "1a", 0, 0, 0], ["Eu", "1b", 0, 0.5, 0.277], ["Eu", "1c", 0.5, 0, 0.4944], ["Eu", "1d", 0.5, 0.5, 0.7764], ["Pd", "1a", 0, 0, 0.7163], ["Pt", "1b", 0, 0.5, 0.5561], ["Pt", "1c", 0.5, 0, 0.2189], ["Pt", "1d", 0.5, 0.5, 0.0543]], "relaxed_in": "r²SCAN", "starting_structure": "a guess, made by putting other elements into another crystal's structure, and relaxing or resizing it with learned potentials"}, "ground_state": {"method": "r²SCAN", "program": "our DFT code", "energy_above_hull_meV_per_atom": 1, "magnetic_order": "ferromagnetic"}, "notes_on_the_results": {"notes": ["Averaged over about 0.1 eV, the curve that gives the ranges' means has 1.886 at its own Fermi level, so the figures at the Fermi level depend much on how the states are smeared and sampled.", "Within 1.5 eV of the Fermi level the density of states, per eV and atom and averaged over about 0.1 eV, is highest (9.55) at −0.25 eV. It stays above half of that from −0.42 to −0.08 eV. Within 1.5 eV of the Fermi level it is lowest (0.27) at −0.95 eV.", "The remaining notes are on the crystal's structure and ground state.", "Spin–orbit coupling takes the ground state's density of states at the Fermi level from 1.21 to 1.97 per eV per atom. So large a change may come from a sharp peak, and is then unreliable."]}, "run_times": {"this_property": ["Our DFT code, r²SCAN single point with density of states (8 atoms, 288 k-points, 1,440-point k-mesh for the density of states, spin-polarised): 2.9 min on 16 vCPUs (Intel Xeon)."]}}